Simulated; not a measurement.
{"formula": "Ti3Al5", "space_group": "P4/mmm", "property": "magnetic ground state among collinear orders", "method": {"name": "r²SCAN", "program": "dft", "known_error": "On metals with no moment on V to Ni or in an f shell in our tests, it told rightly whether a magnet has a net moment or is an antiferromagnet in 4 of 7, gave moments to 7 of 18 that have no magnetic order, and made weak magnets' moments several times too large. Its competing phases and elements may have used any of our builds. Put on one zero, their energies agreed within 0.13 meV per atom in nine of ten, but about one magnetic run in fifty ended in another state."}, "notes": ["The moments are spins alone, and a site's is that within a sphere whose radius is about 0.4 of its atom's shortest bond.", "A label such as Ti1 counts that element's sites, in the structure's order."], "caution": "Some of these results are doubtful; see the notes after them.", "values": {"magnetic_order": "antiferromagnetic", "kind_of_order_is_decided_in_this_method": true, "net_moment_μB_per_formula_unit": 0.0, "site_moments_μB": {"Ti1": [0.38, -0.38]}, "list_of_orders": [{"order": "the ground state's order (spins opposed in all of the Ti1–Ti1 pairs at 3.90 Å and all at 8.31 Å)", "energy_meV_per_magnetic_atom": -7.5}, {"order": "spins opposed in half of the Ti1–Ti1 pairs at 3.90 Å and none at 8.31 Å", "energy_meV_per_magnetic_atom": -4.8}, {"order": "spins opposed in half of the Ti1–Ti1 pairs at 3.90 Å and all at 8.31 Å", "energy_meV_per_magnetic_atom": -3.3}, {"order": "no moments", "energy_meV_per_magnetic_atom": -0.6}, {"order": "parallel spins (0.2 μB on Ti)", "energy_meV_per_magnetic_atom": 0}]}, "structure": {"cell": {"a": 3.9, "c": 8.324}, "sites": [["Ti", "1a", 0, 0, 0], ["Ti", "1b", 0, 0, 0.5], ["Ti", "1c", 0.5, 0.5, 0], ["Al", "1d", 0.5, 0.5, 0.5], ["Al", "4i", 0, 0.5, 0.2489]], "relaxed_in": "r²SCAN", "starting_structure": "a calculated one from the Alexandria database"}, "ground_state": {"method": "r²SCAN", "program": "dft", "energy_above_hull_meV_per_atom": 31}, "notes_on_the_results": {"notes": ["By their coarse meshes of k-points, the list's energies can be several meV off.", "Another structure of this formula, one from Alexandria in space group I4/mmm, lies 23 meV per atom below the crystal.", "Spins are opposed in all of the Ti1–Ti1 pairs at 3.90 Å and in none at 5.52 Å. The spins form alternating (111) layers, 2.6 Å apart. DFT often gives a metal weak moments that the real one lacks, so this one's may not be real.", "This is the lowest state found from seven collinear starts. The list's distances and energies, per magnetic atom, are from rougher runs with fewer k-points, on the structure relaxed from parallel spins. With the two compared states relaxed and with the full k-points, this state lies 4.9 meV per magnetic atom below parallel spins. The list leaves out further states, from −0.3 up. The atoms that count as magnetic here are 1/3 of the Ti."]}}